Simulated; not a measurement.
{"formula": "BaYAgTe2Se", "space_group": "Cmcm", "property": "lattice thermal conductivity", "of": {"temperature_K": 300}, "method": {"name": "the phonons' Boltzmann equation with three-phonon, four-phonon and isotope scattering, and wave-like tunnelling between branches, on forces from r²SCAN+rVV10", "program": "The DFT code, phono3py 4.13 and FourPhonon 1.3, with our own scripts for the force constants", "known_error": "In our test of r²SCAN near 300 K on 44 crystals that are bonded in three dimensions, it lay typically 13% above single crystals' measured values and 50% above polycrystals', and one in ten was off by a factor of 2."}, "notes": ["The crystal is taken as perfectly ordered, and any mixing of its elements on one kind of site, as in a solid solution, would usually lower the conductivity, and greatly if their masses differ widely.", "The conductivity is a mean over directions, for the perfect lattice as it is at 0 K, whether or not that survives to this temperature.", "The force constants were fitted to the forces in 118 randomly displaced supercells, with Born charges found by perturbation theory with r²SCAN.", "The strongest bonds set the cubic forces' share, which says little of a loosely held atom.", "The carriers' medians are weighted by the heat that each mode carries, and that of the free path needn't be the product of the other two. These medians follow whichever modes still carry the heat, so more scattering can raise them.", "Branches are counted from the lowest at each wavevector.", "The phonons' mesh has 750 wavevectors, and a listed mode's share of the heat is that of all its equivalent wavevectors together. The modes nearest Γ also stand for the longer waves that the mesh misses, so their shares, and those of the lowest frequencies, depend on the mesh.", "Tunnelling between branches is in the conductivity, and is left out of the shares of the heat and of the medians.", "Wavevectors q are in the reciprocal axes of the conventional cell.", "The values leave out spin–orbit coupling.", "The remaining notes are on the crystal's structure and ground state.", "r²SCAN+rVV10 puts Cu's and Ag's filled d levels too high, so such a compound's gap is typically 0.6 to 1.1 eV too narrow, and can close.", "With spin–orbit coupling a gap in r²SCAN+rVV10 is usually too narrow, so it needn't be nearer the real one than the gap without."], "structure": {"cell": {"a": 4.451, "b": 14.774, "c": 10.949}, "sites": [["Ag", "4c", 0, 0.4733, 0.25], ["Ba", "4c", 0, 0.7381, 0.25], ["Y", "4a", 0, 0, 0], ["Te", "8f", 0, 0.3583, 0.0508], ["Se", "4c", 0, 0.0732, 0.25]], "relaxed_in": "r²SCAN+rVV10", "starting_structure": "a calculated one from the Open Quantum Materials Database"}, "values": {"conductivity_W_per_m_K": 1.8, "conductivity_by_axis_W_per_m_K": {"a": 2.3, "b": 1.4, "c": 1.7}, "isotopically_pure_conductivity_W_per_m_K": 1.8, "conductivity_in_100_nm_grains_W_per_m_K": 1.3, "conductivity_by_axis_within_one_100_nm_grain_W_per_m_K": {"a": 1.7, "b": 0.86, "c": 1.3}, "frequency_below_which_heat_is_carried_in_100_nm_grains_cm-1": {"50%": 40, "90%": 100}, "percent_of_heat_by_the_lowest_three_branches_in_100_nm_grains": 59, "lattice_thermal_diffusivity_mm2_per_s": 1.3, "isochoric_heat_capacity_MJ_per_m3_K": 1.35, "heat_carriers": {"median_free_path_nm": 28, "median_speed_km_per_s": 1.7, "median_lifetime_ps": 16, "percent_of_heat_capacity_that_carries_half_the_heat": 1.1}, "frequency_below_which_heat_is_carried_cm-1": {"50%": 33, "90%": 90}, "percent_of_heat_by_frequency_cm-1": {"0 to 20": 24, "20 to 40": 40, "40 to 60": 16, "60 to 80": 7, "80 to 100": 6, "100 to 120": 3, "over 120": 4}, "percent_of_heat_by_branch": {"1": 28, "2": 18, "3": 25, "4": 3, "5": 3, "6": 1, "7 to 36": 23}, "modes_that_carry_the_most_heat": [{"branch": 3, "at": "q = (0, 1/5, 0)", "equivalent_wavevectors": 2, "frequency_cm-1": 15, "speed_km_per_s": 3.2, "lifetime_ps": 130, "percent_of_heat": 3.7}, {"branch": 1, "at": "q = (1/15, 1/5, 0)", "equivalent_wavevectors": 4, "frequency_cm-1": 12, "speed_km_per_s": 1.8, "lifetime_ps": 210, "percent_of_heat": 3.7}, {"branch": 3, "at": "q = (1/15, 0, 0)", "equivalent_wavevectors": 2, "frequency_cm-1": 18, "speed_km_per_s": 3.5, "lifetime_ps": 82, "percent_of_heat": 3.3}, {"branch": 3, "at": "q = (1/15, 1/5, 1/5)", "equivalent_wavevectors": 8, "frequency_cm-1": 32, "speed_km_per_s": 3.2, "lifetime_ps": 18, "percent_of_heat": 1.9}, {"branch": 3, "at": "q = (0, 0, 1/5)", "equivalent_wavevectors": 2, "frequency_cm-1": 23, "speed_km_per_s": 3.5, "lifetime_ps": 36, "percent_of_heat": 1.9}, {"branch": 3, "at": "q = (1/15, 0, 1/5)", "equivalent_wavevectors": 4, "frequency_cm-1": 28, "speed_km_per_s": 3.3, "lifetime_ps": 26, "percent_of_heat": 1.8}, {"branch": 1, "at": "q = (1/15, 1/5, 1/5)", "equivalent_wavevectors": 8, "frequency_cm-1": 17, "speed_km_per_s": 1.9, "lifetime_ps": 45, "percent_of_heat": 1.7}, {"branch": 3, "at": "q = (1/15, 1/5, 0)", "equivalent_wavevectors": 4, "frequency_cm-1": 25, "speed_km_per_s": 3.5, "lifetime_ps": 23, "percent_of_heat": 1.5}], "heat_capacity_weighted_anharmonic_linewidth_percent_of_frequency": 2.1, "cubic_forces_at_classical_thermal_displacements_percent_of_harmonic": 21, "four_phonon_percent_of_heat_carrying_phonons_scattering": 9, "tunnelling_percent_of_conductivity": 7}, "ground_state": {"method": "r²SCAN+rVV10", "program": "dft", "energy_above_hull_meV_per_atom": 8, "magnetic_order": "none"}, "notes_on_the_results": {"notes": ["The conductivity would be 10% higher without four-phonon scattering, and 1% lower in the relaxation-time approximation.", "Our own correction for the longest sound waves, which phono3py's mesh samples poorly, gives 11% of the conductivity.", "The grains' walls are taken to scatter every phonon. The conductivity in grains includes 0.12 W/(m K) of tunnelling, which was calculated again with the walls' scattering added to the modes' widths. The values by axis within one grain include tunnelling.", "Tunnelling isn't calculated again for the mean values without four-phonon scattering and with one isotope of each element, but is held at 0.12 W/(m K).", "By the fitted force constants, the lowest optical mode at Γ is 46 cm⁻¹, moving the atoms mostly along a, with 64% of its kinetic energy on Ag, 20% on Se and 17% on Ba; and the lowest mode of the waves that double the cell, at q = (0, 0, 1/2), is 29 cm⁻¹, moving the atoms mostly along a, with 36% of its kinetic energy on Te, 20% on Ag, 20% on Ba, 12% on Y and 12% on Se. Under 40 cm⁻¹ the fit can be off by tens of cm⁻¹, and can hide a weak instability. A mode can be low because its atoms are heavy, so these shares needn't show which atom is held most loosely.", "A separate calculation of its harmonic spectrum, by frozen waves, found no imaginary mode at its own wavevectors."]}, "run_times": {"this_property": ["Drawing of randomly displaced supercells: 1 s on 4 vCPUs (AMD EPYC).", "r²SCAN+rVV10 single point, 122 runs: from 9 s (36 atoms, 8 k-points) to 75 s (60 atoms, 18 k-points) on 16 vCPUs (AMD EPYC), summing to 43 min.", "r²SCAN DFPT permittivity and Born charges with their ground state (12 atoms, 40 k-points, 180-point k-mesh for the density and further k-points of its own for the field's response): 87 s on 16 vCPUs (AMD EPYC).", "phono3py and FourPhonon, phonon Boltzmann transport with three-phonon scattering and randomly sampled four-phonon processes, after a fit of force constants to given forces (12 atoms, 750 three-phonon q-points): 4.0 min on 16 vCPUs (AMD EPYC).", "Together these used 13 vCPU-hours."]}}